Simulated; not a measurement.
{"formula": "ThRhBi", "space_group": "F-43m", "property": "relaxed structure and formation energy", "method": {"name": "r²SCAN+rVV10", "program": "our DFT code"}, "notes": ["A learned potential took the relaxation's first steps, and DFT finished it. No distortion of lower symmetry was looked for, except any that an order of spins or orbitals brings, so the crystal may be unstable against one.", "The values with spin–orbit coupling rest on a further run, with no atom moved. All the others leave it out. In our tests on ThN and ThTe, the coupling raised the formation energy by 0.01 eV per atom in our DFT code, but by 0.06 and 0.03 in VASP.", "The hull is built from a list of measured and predicted phases of these elements, in the same method. Most of those were relaxed by a learned potential and then loosely by DFT, which in a few left the potential's cell as it was.", "In our tests the cohesive energies of 22 transition metals missed by 0.4 eV per atom on average, and a compound carries its elements' errors in proportion.", "In our tests the cohesive energies of Th to Cm missed by up to 1 eV per atom.", "Without spin–orbit coupling, which lowers free atoms of Tl, Pb, Bi and Po, the cohesive energy is too high.", "The formation energy is relative to fcc Th, fcc Rh and rhombohedral Bi.", "Thorium has no stable isotope, so this crystal is radioactive."], "caution": "Some of these results are doubtful; see the notes after them.", "structure": {"cell": {"a": 6.764}, "sites": [["Th", "4a", 0, 0, 0], ["Rh", "4c", 0.25, 0.25, 0.25], ["Bi", "4b", 0.5, 0.5, 0.5]], "relaxed_in": "r²SCAN+rVV10", "before_relaxation": {"source": "a calculated one from the Alexandria database", "space_group": "F-43m", "cell": {"a": 6.821}, "sites": [["Th", "4a", 0, 0, 0], ["Rh", "4c", 0.25, 0.25, 0.25], ["Bi", "4b", 0.5, 0.5, 0.5]]}}, "values": {"formation_energy_eV_per_atom": -0.96, "energy_above_hull_meV_per_atom": 0, "cohesive_energy_eV_per_atom": 5.87, "band_gap_eV": 0.76, "gap_is_direct": true, "least_direct_gap_eV": 0.76, "density_g_per_cm3": 11.68, "volume_Å3_per_atom": 25.79, "magnetic_order": "none", "formation_energy_with_spin_orbit_eV_per_atom": -0.936, "band_gap_with_spin_orbit_eV": 0.7, "least_direct_gap_with_spin_orbit_eV": 0.7, "dimensions_of_bonding": 3, "is_polar": false, "nearest_neighbours_Å": {"Rh–Bi": 2.93, "Th–Rh": 2.93}, "neighbours": {"Th": "4 Rh at 2.93 Å and 6 Bi at 3.38 Å", "Rh": "4 Bi at 2.93 Å and 4 Th at 2.93 Å", "Bi": "4 Rh at 2.93 Å and 6 Th at 3.38 Å"}, "lowest_mixture_of_other_formulas": [{"formula": "Th2Rh3", "space_group": "Pmma", "share_of_atoms": 0.5, "formation_energy_eV_per_atom": -0.93, "structure_is_by_analogy": true}, {"formula": "ThBi2", "space_group": "P4/nmm", "share_of_atoms": 0.4, "formation_energy_eV_per_atom": -0.69, "structure_is_from": "the Materials Project"}, {"formula": "RhBi2", "space_group": "P2_1/c", "share_of_atoms": 0.1, "formation_energy_eV_per_atom": -0.232, "structure_is_from": "the Materials Project"}], "energy_above_that_mixture_meV_per_atom": -196}, "notes_on_the_results": {"notes": ["Learned potentials relaxed some other structures of this formula and put them higher, and DFT didn't calculate them. The nearest is in space group Pnma, and is estimated to lie about 160 meV per atom higher.", "The relaxed crystal is itself among the listed phases, one built by analogy with a form of ThRhSb.", "No moments survive from a start with parallel spins.", "The band gap is direct, at Γ.", "Spin–orbit coupling changes the gap by at most a third, and on average narrows the direct gaps by under a third of the least one, so the bands are taken not to be inverted by it.", "Spin–orbit coupling narrows the gap in r²SCAN+rVV10 little, if at all. In our tests on such compounds of Pb, Bi or Po, that gap was typically 20 to 30% narrower than HSE06's, which may itself be too wide."], "on_the_method": {"known_error": "On compounds with a large volume per atom in our tests, it missed measured formation enthalpies by 0.06 eV per atom and volumes by 1.7% on average. Its competing phases and elements may have used any of our builds. Put on one zero, their energies agreed within 0.13 meV per atom in nine of ten, but about one magnetic run in fifty ended in another state."}}, "run_times": {"relaxation_and_ground_state": ["The learned potential PET-MAD, first guess at the structure, which DFT may not use (3 atoms): 8 s on 4 vCPUs (AMD EPYC).", "Our DFT code, r²SCAN+rVV10 single point, 3 runs (3 atoms): from 3 s (8×8×8 k-mesh) to 13 s (5×5×5 k-mesh, spin-polarised) on 4 vCPUs, summing to 23 s.", "Our DFT code, r²SCAN+rVV10 relaxation (3 atoms, 6×6×6 k-mesh, 4 steps): 12 s on 4 vCPUs (AMD EPYC).", "Our DFT code, r²SCAN+rVV10 single point with band energies, 2 runs (3 atoms, 7×7×7 k-mesh): 5 s (bands at 8 k-points) and 8 s (bands at 68 k-points) on 4 vCPUs.", "Our DFT code, r²SCAN+rVV10+SOC single point with band energies (3 atoms, 6×6×6 k-mesh, bands at 8 k-points): 5 s on 4 vCPUs (AMD EPYC).", "Our DFT code, r²SCAN+rVV10+SOC single point with band energies (3 atoms, 6×6×6 k-mesh, with a search for the band edges over many further k-points): 5 s on 16 vCPUs (AMD EPYC).", "Together these used 5.4 vCPU-minutes."]}}